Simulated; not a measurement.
{"fragment": "CHCCHCHC", "formula": "C5H3", "face": "W(110)", "about": "Part of a network of reactions for the thermal atomic layer deposition of W on itself. The slab was cut from the crystal at rev-vdW-DF2's lattice (a = 3.172 Å), and is 6.7 Å thick, with its lowest 50% of atoms held. In rev-vdW-DF2's tests of this slab with Cl, CO and an adatom, a finer k-mesh than the energies' moved an energy of adsorption by up to 0.04 eV (2.1%), a wider cell (where the site was the same) by 0.010 eV (0.5%), and more held layers by 0.02 eV (0.8%), where the percentages are of those energies' mean size.", "method": "Plane-wave PAW DFT. rev-vdW-DF2 made the structures and vibrations, from starts that learned potentials proposed, and r²SCAN+rVV10, optB88-vdW and RPBE are single points on those structures. optB88-vdW is close kin to rev-vdW-DF2, so their agreement shows little, and RPBE has no dispersion, so it binds large fragments too weakly. A star marks what is adsorbed. Each fragment is alone in its cell on a clean face, where a film that grows is crowded and rough. Energies are electronic, with no zero-point energy unless they say so. The slab is W64, with its lowest 32 atoms held, in a cell of 1.14 nm² by 22.5 Å, with a dipole correction. Its k-mesh is 3×3 for structures and 3×3 for energies, which are extrapolated from a Gaussian smearing of 0.2 eV. Each energy had a search for lower electronic states. rev-vdW-DF2's also tested for a magnet, and the other methods have spin only where it found one. Free molecules and solids were relaxed in rev-vdW-DF2 too, in cells and meshes of their own, and each method has one cutoff for them and the slab. Atoms count as bonded within 1.22 times the sum of their covalent radii plus 0.1 Å, and hollows of different stacking aren't told apart. Wavenumbers are with the slab held still, so by the reduced mass the stretch of a bond to one of its atoms is too low, by up to about half where that atom is much the lighter.", "search": "The learned potential PET-MAD relaxed 112 starts, which were made by docking it at random sites. It then tried 96 changes to the lowest. Another learned potential relaxed 144 more starts. DFT relaxed 4 of the proposed structures.", "known_errors": ["Against 9 binding energies of H, O and small molecules on Ru, Rh and Ir, derived from measurements, the mean absolute error was 0.33 eV (29% of the mean size) in rev-vdW-DF2, 0.49 (43%) in r²SCAN+rVV10, 0.33 (29%) in optB88-vdW and 0.29 (25%) in RPBE. In rev-vdW-DF2, all of them were too strong. RPBE's error is mostly that of NH₃ and two alkanes, which it binds too weakly or not at all. In rev-vdW-DF2, 7 differences between them of over 0.2 eV (0.61 on average) were 25% off, and 100% had the right sign. So rev-vdW-DF2 missed our pass mark (0.2 eV and 25%, with differences under 50% off and 85% right in sign). Trends between faces are barely tested. No measured case had a halogen, a precursor or a large ligand, or was on Mo or a compound.", "A random 75 early fragments were searched again, about three times as hard and from another seed. In rev-vdW-DF2 that found a state over 0.1 eV lower (3% of a mean formation energy) in 6 of them, by at most 0.8 eV. The larger ones among them had had about 50 to 65 starts on PET-MAD, where later ones have 112."], "first_starts_that_became_something_else_on_PET-MAD": {"CHCCHCC* + H*": 1, "CHCCHCCH*": 1, "CHCCCHC* + H*": 1}, "formation_energy_eV": {"reaction": "5 CH4(g) → CHCCHCHC* + 8.5 H2(g)", "rev-vdW-DF2": 2.82, "r²SCAN+rVV10": 3.12, "optB88-vdW": 3.0, "RPBE": 4.49, "range": "1.67 eV, 50% of their mean size (0.30 eV without RPBE)", "signs": "agree"}, "in_rev-vdW-DF2": {"bonded": "C to 3 W (×3); C to 1 W (×2)", "bonds_to_the_slab_Å": {"C1–W(s)": [2.03, 2.14, 2.27], "C2–W(s)": [2.46], "C4–W(s)": [2.44], "C6–W(s)": [2.17, 2.21, 2.38], "C7–W(s)": [2.14, 2.32, 2.37]}, "own_bonds_Å": {"C1–C2": 1.43, "C2–H3": 1.1, "C2–C4": 1.4, "C4–H5": 1.09, "C4–C6": 1.44, "C6–C7": 1.43, "C7–H8": 1.1}, "bader_charge_e": -2.13, "bader_charges_e": {"C1": -0.91, "C2": -0.07, "H3": 0.06, "C4": -0.08, "H5": 0.06, "C6": -0.62, "C7": -0.64, "H8": 0.07}, "work_function_eV": {"clean": 5.02, "with_it": 4.48}, "d_band_centre_of_the_bonded_atoms_when_clean_eV": 0.0, "largest_move_of_a_slab_atom_Å": 0.14, "wavenumbers_cm-1": "189 243 266 299 337 406 435 455 487 575 706 780 803 899 942 1055 1107 1198 1287 1368 1395 2942 3020 3048", "poses_and_their_eV_above_it_on_the_structures_mesh": [["C to 3 W (×3); C to 1 W (×2)", 0.0], ["C to 3 W (×3); C to 1 W (×2)", 0.27], ["C to 3 W (×3); C to 1 W (×2)", 0.33]], "structure_Å": "C1 0.00 0.00 1.37; C2 0.67 0.74 2.40; H3 0.11 1.42 3.04; C4 2.07 0.74 2.50; H5 2.57 1.41 3.21; C6 2.84 0.00 1.53; C7 4.09 -0.68 1.57; H8 4.49 -0.94 2.57; W(s) -1.25 1.08 0.01; W(s) -0.22 -1.55 0.08; W(s) 1.57 1.07 0.13; W(s) 2.54 -1.62 0.05; W(s) 4.37 1.05 0.04; W(s) 5.28 -1.58 0.04"}, "run_times": ["a search for a fragment's poses with the learned potential PET-MAD (72 atoms): 278 s on 16 vCPUs (AMD EPYC).", "relaxations with a learned potential, and not DFT (72 atoms): 16 s on one shared H100.", "rev-vdW-DF2 relaxation of a slab, 5 runs (64 to 72 atoms): 78 to 267 s each on 16 vCPUs (AMD EPYC, Intel Xeon).", "rev-vdW-DF2 single point on a slab, with a search for lower electronic states, 3 runs (64 to 72 atoms): 35 to 337 s each on 16 vCPUs (AMD EPYC).", "r²SCAN+rVV10 single point on a slab, with a search for lower electronic states, 2 runs (64 to 72 atoms): 196 to 219 s each on 16 vCPUs (Intel Xeon).", "optB88-vdW single point on a slab, with a search for lower electronic states, 2 runs (64 to 72 atoms): 75 to 78 s each on 16 vCPUs (AMD EPYC, Intel Xeon).", "RPBE single point on a slab, with a search for lower electronic states, 2 runs (64 to 72 atoms): 36 to 85 s each on 16 vCPUs (AMD EPYC, Intel Xeon).", "rev-vdW-DF2 force constants of an adsorbate by finite differences in the DFT code, 2 runs (72 atoms): 680 to 767 s each on 16 vCPUs (AMD EPYC, Intel Xeon)."]}